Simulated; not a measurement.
{"formula": "La6C2N", "space_group": "C2/m", "property": "orbital make-up of the electronic states", "method": {"name": "r²SCAN+rVV10, with Löwdin's projections of the states", "program": "our DFT code", "known_error": "In our tests on 61 crystals, our DFT code and VASP agreed within 0.05 eV on a centre and 1 point on a share nine times in ten, but another choice of orbitals often changes a share by 10 to 60% of itself, and typically moves a centre by 0.1 eV, or by 0.3 for an early metal's d and 0.7 for a metal's p."}, "notes": ["Our DFT code projects the states on free atoms' orbitals, made orthogonal by Löwdin's method, and our own script averages over energy, so counts and shares are approximate.", "A shell's centre is the mean energy of the middle 80% of its filled states, over all its element's atoms, and its marks are the means around their 10% and 90% points. Its count includes its share of the bonds, so a formally empty shell has one too.", "What a shell has below the lowest energy that is counted, as in the 2s bands of N, O and F, is left out, so its count can be short.", "Energies are from the Fermi level, and states are counted down to −12 eV. A shell may have gaps between its marks, so its centre is a mean and needn't be a level. Weight in a distant band can pull a mark far out, and the centre too.", "Densities of states are of both spins, and are converged to about 5%, except beside narrow peaks and in dips. Those at the Fermi level are averaged over about 0.1 eV, so beside a steep edge they take in its tail.", "The rest of the states lies in shells that aren't named, such as most elements' outer s, or in no orbital, as between the atoms. Most metals' empty p shells aren't projected on, so their neighbours' counts and shares take in part of that weight.", "The d shell of La is wide enough to take in part of the neighbours' states, so its weight in the filled states and at the Fermi level can be too high.", "The f shell of La is empty in the free atom, so its count is mixed in from other states, and its weight in the filled states and at the Fermi level depends much on the projection."], "caution": "The crystal's structure or ground state is in some doubt; see the notes after the results.", "structure": {"cell": {"a": 18.293, "b": 3.713, "c": 7.639, "beta": 110.73}, "sites": [["La", "4i", 0.1463, 0, 0.0858], ["La", "4i", 0.183, 0, 0.5809], ["La", "4i", 0.4856, 0, 0.7586], ["C", "4i", 0.336, 0, 0.6672], ["N", "2a", 0, 0, 0]], "relaxed_in": "r²SCAN+rVV10", "starting_structure": "a calculated one from the Alexandria database"}, "values": {"filled_shells": {"La 5d": {"electrons_per_atom": 2.0, "centre_eV": -1.74, "lower_mark_eV": -5.2, "upper_mark_eV": -0.3}, "La 4f": {"electrons_per_atom": 0.2, "centre_eV": -1.83, "lower_mark_eV": -5.0, "upper_mark_eV": -0.2}, "C 2p": {"electrons_per_atom": 2.9, "centre_eV": -1.97, "lower_mark_eV": -2.5, "upper_mark_eV": -1.3}, "N 2p": {"electrons_per_atom": 3.8, "centre_eV": -3.34, "lower_mark_eV": -3.7, "upper_mark_eV": -2.6}}, "states_at_the_fermi_level_per_eV_per_atom": 0.68, "mean_states_per_eV_per_atom_in_ranges_from_the_fermi_level": {"−1.5 to 0 eV": 0.52, "−0.3 to 0 eV": 0.63, "0 to 0.3 eV": 0.72, "0 to 1.5 eV": 0.97}, "shares_at_the_fermi_level_percent": {"La 5d": 73, "La 4f": 8, "C 2p": 4, "N 2p": 1, "the rest": 14}, "states_at_the_fermi_level_per_eV_per_atom_of_its_element": {"La 5d": 0.75, "La 4f": 0.079, "C 2p": 0.11, "N 2p": 0.07}}, "ground_state": {"method": "r²SCAN+rVV10", "program": "our DFT code", "energy_above_hull_meV_per_atom": 3, "magnetic_order": "ferromagnetic", "kind_of_order_is_decided_in_this_method": false}, "notes_on_the_results": {"notes": ["Within 1.5 eV of the Fermi level the density of states, per eV and atom and averaged over about 0.1 eV, is highest (1.32) at the upper end of that range. Within 1.5 eV of the Fermi level it is lowest (0.051) at −1.40 eV.", "The remaining notes are on the crystal's structure and ground state.", "The magnetic order is undecided, since a rougher run with opposed spins, which are slight within the atomic spheres, ended near or below parallel spins and wasn't followed up. DFT often gives a metal weak moments that the real one lacks, so this one's may not be real."]}, "run_times": {"this_property": ["Our DFT code, r²SCAN+rVV10 single point with density of states, 3 runs (9 atoms, 2,916-point k-mesh for the density of states, spin-polarised): from 4.0 min (500 k-points) to 5.4 min (1,800 k-points) on 16 vCPUs (AMD EPYC), summing to 15 min."]}}